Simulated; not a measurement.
{"fragment": "cyclo[C(CCH)CCHCHCH]", "formula": "C7H4", "face": "IrAl(110)", "about": "Part of a network of reactions for the thermal atomic layer deposition of IrAl on itself. The slab was cut from the crystal at rev-vdW-DF2's lattice (a = 3.006 Å), and is 6.5 Å thick, with its lowest 50% of atoms held and Al and Ir outermost. In rev-vdW-DF2 it had the lowest surface energy, by only 1 to 3%, of 8 endings of 5 low-index faces that aren't polar, each in its smallest cell, at chemical potentials midway between those of the film's equilibria with its two neighbouring solids. In rev-vdW-DF2's tests of this slab with Cl, CO and an adatom, a finer k-mesh than the energies' moved an energy of adsorption by up to 0.04 eV (2.2%), a wider cell (where the site was the same) by 0.02 eV (1.0%), and more held layers by 0.08 eV (4.1%), where the percentages are of those energies' mean size.", "method": "Plane-wave PAW DFT. rev-vdW-DF2 made the structures and vibrations, from starts that learned potentials proposed, and r²SCAN+rVV10, optB88-vdW and RPBE are single points on those structures. optB88-vdW is close kin to rev-vdW-DF2, so their agreement shows little, and RPBE has no dispersion, so it binds large fragments too weakly. A star marks what is adsorbed. Each fragment is alone in its cell on a clean face, where a film that grows is crowded and rough. Energies are electronic, with no zero-point energy unless they say so. The slab is Al32Ir32, with its lowest 32 atoms held, in a cell of 1.02 nm² by 25 Å, with a dipole correction. Its k-mesh is 2×2 shifted for structures and 3×3 for energies, which are extrapolated from a Gaussian smearing of 0.2 eV. Each energy had a search for lower electronic states. rev-vdW-DF2's also tested for a magnet, and the other methods have spin only where it found one. Free molecules and solids were relaxed in rev-vdW-DF2 too, in cells and meshes of their own, and each method has one cutoff for them and the slab. Atoms count as bonded within 1.22 times the sum of their covalent radii plus 0.1 Å, and hollows of different stacking aren't told apart. Wavenumbers are with the slab held still, so by the reduced mass the stretch of a bond to one of its atoms is too low, by up to about half where that atom is much the lighter.", "search": "The learned potential PET-MAD relaxed 112 starts, which were made by docking it at random sites. It then tried 96 changes to the lowest. Another learned potential relaxed 144 more starts. DFT relaxed 5 of the proposed structures.", "known_errors": ["Against 9 binding energies of H, O and small molecules on Ru, Rh and Ir, derived from measurements, the mean absolute error was 0.33 eV (29% of the mean size) in rev-vdW-DF2, 0.49 (43%) in r²SCAN+rVV10, 0.33 (29%) in optB88-vdW and 0.29 (25%) in RPBE. In rev-vdW-DF2, all of them were too strong. RPBE's error is mostly that of NH₃ and two alkanes, which it binds too weakly or not at all. In rev-vdW-DF2, 7 differences between them of over 0.2 eV (0.61 on average) were 25% off, and 100% had the right sign. So rev-vdW-DF2 missed our pass mark (0.2 eV and 25%, with differences under 50% off and 85% right in sign). Trends between faces are barely tested. No measured case had a halogen, a precursor or a large ligand, or was on Mo or a compound.", "A random 75 early fragments were searched again, about three times as hard and from another seed. In rev-vdW-DF2 that found a state over 0.1 eV lower (3% of a mean formation energy) in 6 of them, by at most 0.8 eV. The larger ones among them had had about 50 to 65 starts on PET-MAD, where later ones have 112."], "formation_energy_eV": {"reaction": "7 CH4(g) → cyclo[C(CCH)CCHCHCH]* + 12 H2(g)", "rev-vdW-DF2": 8.24, "r²SCAN+rVV10": 9.13, "optB88-vdW": 8.37, "RPBE": 10.29, "range": "2.05 eV, 23% of their mean size (0.89 eV without RPBE)", "signs": "agree"}, "in_rev-vdW-DF2": {"bonded": "C to 2 Al and 1 Ir (×2); C to 1 Ir; C to 1 Al and 1 Ir; C to 1 Al", "bonds_to_the_slab_Å": {"C1–Ir(s)": [2.14], "C1–Al(s)": [2.24, 2.42], "C3–Ir(s)": [2.07], "C3–Al(s)": [2.21, 2.4], "C4–Ir(s)": [2.29], "C5–Ir(s)": [2.09], "C5–Al(s)": [2.29], "C6–Al(s)": [2.43]}, "own_bonds_Å": {"C1–C3": 1.38, "C3–C4": 1.44, "C4–C5": 1.52, "C5–C6": 1.42, "C6–C8": 1.44, "C4–C10": 1.44, "C8–C10": 1.38}, "bader_charge_e": -1.53, "bader_charges_e": {"C1": -0.45, "C3": -0.56, "C4": -0.06, "C5": -0.38, "C6": -0.21, "C8": -0.03, "C10": -0.04}, "work_function_eV": {"clean": 5.22, "with_it": 4.66}, "d_band_centre_of_the_bonded_atoms_when_clean_eV": -1.69, "largest_move_of_a_slab_atom_Å": 0.25, "wavenumbers_cm-1": "90 144 174 235 236 295 343 419 506 541 575 599 671 721 748 802 830 883 892 1019 1037 1091 1103 1144 1200 1298 1360 1458 1499 3002 3100 3119 3137", "poses_and_their_eV_above_it_on_the_structures_mesh": [["C to 2 Al and 1 Ir (×2); C to 1 Ir; C to 1 Al and 1 Ir; C to 1 Al", 0.0], ["C to 1 Al and 1 Ir (×3); C to 1 Al; C to 1 Ir", 0.18], ["C to 1 Al and 2 Ir; C to 1 Al and 1 Ir (×2); C to 1 Al; C to 1 Ir", 0.27], ["C to 1 Al and 2 Ir; C to 1 Al and 1 Ir (×2); C to 1 Al; C to 1 Ir", 0.45]], "structure_Å": "C1 0.00 0.00 1.41; H2 -0.47 0.08 2.40; C3 1.09 -0.84 1.31; C4 1.87 -1.85 1.98; C5 1.71 -3.31 1.60; C6 2.62 -3.99 2.45; H7 2.72 -5.07 2.53; C8 3.25 -3.05 3.34; H9 3.97 -3.32 4.11; C10 2.82 -1.77 3.06; H11 3.12 -0.85 3.55; Al(s) -0.40 -1.55 -0.15; Al(s) 1.58 1.06 -0.07; Ir(s) -1.06 0.98 -0.17; Ir(s) 2.33 -1.46 -0.23; Al(s) 3.34 -3.98 0.13; Ir(s) 0.67 -3.85 -0.13"}, "run_times": ["a search for a fragment's poses with the learned potential PET-MAD (75 atoms): 747 s on 16 vCPUs (Intel Xeon).", "relaxations with a learned potential, and not DFT (75 atoms): 18 s on one shared H100.", "rev-vdW-DF2 relaxation of a slab, 6 runs (64 to 75 atoms): 18 to 248 s each on 16 vCPUs (AMD EPYC, Intel Xeon).", "rev-vdW-DF2 single point on a slab, with a search for lower electronic states, 3 runs (64 to 75 atoms): 13 to 546 s each on 16 vCPUs (AMD EPYC, Intel Xeon).", "r²SCAN+rVV10 single point on a slab, with a search for lower electronic states, 2 runs (64 to 75 atoms): 79 to 140 s each on 16 vCPUs (AMD EPYC).", "optB88-vdW single point on a slab, with a search for lower electronic states, 2 runs (64 to 75 atoms): 30 to 42 s each on 16 vCPUs (AMD EPYC).", "RPBE single point on a slab, with a search for lower electronic states, 2 runs (64 to 75 atoms): 19 to 62 s each on 16 vCPUs (AMD EPYC, Intel Xeon).", "rev-vdW-DF2 force constants of an adsorbate by finite differences in the DFT code, 2 runs (75 atoms): 677 to 2,172 s each on 16 vCPUs (Intel Xeon)."]}